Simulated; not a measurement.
{"formula": "MgPd3Al6", "space_group": "P2_1/m", "property": "electric field gradients and quadrupole couplings", "method": {"name": "r²SCAN", "program": "our DFT code", "known_error": "In our tests on 74 crystals, 83 quadrupole couplings of various elements lay typically 10% from the measured ones, and within 25% four times in five, though small ones can be far off."}, "notes": ["The gradients are for atoms at rest. Vzz is the tensor's principal value of largest size. A coupling is the size of eQVzz/h, for the isotope's tabulated quadrupole moment Q (Stone, IAEA, INDC(NDS)-0833, 2021). A site's number counts its element's sites in the structure's order."], "caution": "Some of these results are doubtful; see the notes after them.", "structure": {"cell": {"a": 7.89, "b": 4.082, "c": 10.378, "beta": 98.86}, "sites": [["Mg", "2e", 0.0188, 0.25, 0.2752], ["Pd", "2e", 0.1266, 0.25, 0.5612], ["Pd", "2e", 0.3674, 0.25, 0.3269], ["Pd", "2e", 0.7506, 0.25, 0.0522], ["Al", "2e", 0.0662, 0.25, 0.9328], ["Al", "2e", 0.4201, 0.25, 0.0644], ["Al", "2e", 0.4459, 0.25, 0.5797], ["Al", "2e", 0.6767, 0.25, 0.2815], ["Al", "2e", 0.7353, 0.25, 0.81], ["Al", "2e", 0.7932, 0.25, 0.5584]], "relaxed_in": "r²SCAN", "starting_structure": "a calculated one from the Alexandria database"}, "values": {"sites": {"Mg": {"Vzz_1e21_V_per_m2": -1.43, "asymmetry": 0.04, "isotope": "25Mg", "quadrupole_coupling_size_MHz": 6.9, "highest_NQR_line_MHz": 2.07}, "Pd1": {"Vzz_1e21_V_per_m2": -4.06, "asymmetry": 0.17, "isotope": "105Pd", "quadrupole_coupling_size_MHz": 64.8, "highest_NQR_line_MHz": 19.3}, "Pd2": {"Vzz_1e21_V_per_m2": -3.9, "asymmetry": 0.79, "isotope": "105Pd", "quadrupole_coupling_size_MHz": 62.2, "highest_NQR_line_MHz": 17.0}, "Pd3": {"Vzz_1e21_V_per_m2": null}, "Al1": {"Vzz_1e21_V_per_m2": 3.35, "asymmetry": 0.49, "Vzz_axis": "at 86° to its shortest bond (to Pd)", "isotope": "27Al", "quadrupole_coupling_size_MHz": 11.9, "highest_NQR_line_MHz": 3.41}, "Al2": {"Vzz_1e21_V_per_m2": 1.22, "asymmetry": 0.66, "Vzz_axis": "towards a neighbouring Pd", "isotope": "27Al", "quadrupole_coupling_size_MHz": 4.33, "highest_NQR_line_MHz": 1.21}, "Al3": {"Vzz_1e21_V_per_m2": -1.08, "asymmetry": 0.7, "Vzz_axis": "along its bonds to Al and Pd", "isotope": "27Al", "quadrupole_coupling_size_MHz": 3.83, "highest_NQR_line_MHz": 1.07}, "Al4": {"Vzz_1e21_V_per_m2": -2.57, "asymmetry": 0.81, "Vzz_axis": "at 23° to its shortest bond (to Pd)", "isotope": "27Al", "quadrupole_coupling_size_MHz": 9.13, "highest_NQR_line_MHz": 2.49}, "Al5": {"Vzz_1e21_V_per_m2": 2.1, "asymmetry": 0.28, "Vzz_axis": "at 88° to its shortest bond (to Pd)", "isotope": "27Al", "quadrupole_coupling_size_MHz": 7.45, "highest_NQR_line_MHz": 2.2}, "Al6": {"Vzz_1e21_V_per_m2": 2.22, "asymmetry": 0.35, "Vzz_axis": "at 78° to its shortest bond (to Pd)", "isotope": "27Al", "quadrupole_coupling_size_MHz": 7.86, "highest_NQR_line_MHz": 2.3}}}, "ground_state": {"method": "r²SCAN", "program": "our DFT code", "energy_above_hull_meV_per_atom": 79, "magnetic_order": "none"}, "notes_on_the_results": {"notes": ["In 10²¹ V/m², Vzz comes out as −1.91 (asymmetry 0.06) at Pd3. That isn't given as a value, since it changes much with the k-points.", "By Löwdin's projections, Al1's p orbital along the axis of Vzz holds 0.68 electrons, and the two across it 0.80 each on average; Al4's p orbital along the axis of Vzz holds 0.86 electrons, and the two across it 0.70 each on average; Al6's p orbital along the axis of Vzz holds 0.70 electrons, and the two across it 0.83 each on average. These counts move charge from anions to cations, so they compare only between sites with like neighbours, and to about 0.03 electron. In our tests an imbalance of under 0.2 electron followed the gradient poorly.", "The gradient at Pd1 and Pd2 is what is left of large parts that cancel. In our repeats of gradients over 0.3 × 10²¹ V/m² that passed our other checks, our DFT code's and VASP's sizes differed by over a quarter at 3 of 36 sites of Pd and 12 of 55 of Pt.", "At Mg, Pd1 and Pd2, a coarser mesh of k-points may change the gradient by up to a quarter, or by 0.04 × 10²¹ V/m² where it is small.", "Where the asymmetry is near 1, Vzz's sign and axis say little."]}, "run_times": {"this_property": ["Our DFT code, r²SCAN single point with electric field gradients, 2 runs (20 atoms): 22 s (280 k-points) and 33 s (560 k-points) on 16 vCPUs (Intel Xeon).", "Our DFT code, r²SCAN single point (20 atoms, 280 k-points): 50 s on 16 vCPUs (Intel Xeon).", "Together these used 28 vCPU-minutes."]}}